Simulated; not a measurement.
{"formula": "ZnAl2", "space_group": "I4/mmm", "property": "orbital make-up of the electronic states", "method": {"name": "r²SCAN, with Löwdin's projections of the states", "program": "our DFT code", "known_error": "In our tests on 61 crystals, our DFT code and VASP agreed within 0.05 eV on a centre and 1 point on a share nine times in ten, but another choice of orbitals often changes a share by 10 to 60% of itself, and typically moves a centre by 0.1 eV, or by 0.3 for an early metal's d and 0.7 for a metal's p."}, "notes": ["Our DFT code projects the states on free atoms' orbitals, made orthogonal by Löwdin's method, and our own script averages over energy, so counts and shares are approximate.", "A shell's centre is the mean energy of the middle 80% of its filled states, over all its element's atoms, and its marks are the means around their 10% and 90% points. Its count includes its share of the bonds, so a formally empty shell has one too.", "In our tests against measurement (in arXiv:1505.05245 and arXiv:2007.11150), r²SCAN put the d states of Zn and Cd 1.6 to 3.2 eV too high.", "Energies are from the Fermi level, and states are counted down to −17 eV. A shell may have gaps between its marks, so its centre is a mean and needn't be a level. Weight in a distant band can pull a mark far out, and the centre too.", "Densities of states are of both spins, and are converged to about 5%, except beside narrow peaks and in dips. Those at the Fermi level are averaged over about 0.1 eV, so beside a steep edge they take in its tail."], "caution": "Some of these results are doubtful; see the notes after them.", "values": {"filled_shells": {"Zn 3d": {"electrons_per_atom": 9.9, "centre_eV": -7.94, "lower_mark_eV": -8.4, "upper_mark_eV": -7.5}, "Al 3p": {"electrons_per_atom": 2.4, "centre_eV": -4.5, "lower_mark_eV": -9.0, "upper_mark_eV": -0.8}}, "states_at_the_fermi_level_per_eV_per_atom": 0.36, "mean_states_per_eV_per_atom_in_ranges_from_the_fermi_level": {"−1.5 to 0 eV": 0.32, "−0.3 to 0 eV": 0.36, "0 to 0.3 eV": 0.34, "0 to 1.5 eV": 0.33}, "shares_at_the_fermi_level_percent": {"Al 3p": 55, "Zn 3d": 1, "the rest": 44}, "states_at_the_fermi_level_per_eV_per_atom_of_its_element": {"Zn 3d": 0.014, "Al 3p": 0.29}}, "structure": {"cell": {"a": 2.819, "c": 11.691}, "sites": [["Zn", "2a", 0, 0, 0], ["Al", "4e", 0, 0, 0.336]], "relaxed_in": "r²SCAN", "starting_structure": "a calculated one from the Alexandria database"}, "ground_state": {"method": "r²SCAN", "program": "our DFT code", "energy_above_hull_meV_per_atom": 31, "magnetic_order": "none"}, "notes_on_the_results": {"notes": ["Within 1.5 eV of the Fermi level the density of states, per eV and atom and averaged over about 0.1 eV, is highest (0.38) at the upper end of that range. Within 1.5 eV of the Fermi level it is lowest (0.30) at −0.95 eV.", "The rest of the states lies in shells that aren't named, such as most elements' outer s, or in no orbital, as between the atoms. At the Fermi level it is so large that the named shells are a poor description. Most metals' empty p shells aren't projected on, so their neighbours' counts and shares take in part of that weight."]}, "run_times": {"this_property": ["Our DFT code, r²SCAN single point with density of states (3 atoms, 13×13×13 k-mesh, 24×24×24 k-mesh for the density of states): 15 s on 4 vCPUs (AMD EPYC)."]}}